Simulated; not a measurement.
{"formula": "Pr7C3I10", "space_group": "P-1", "property": "orbital make-up of the electronic states", "method": {"name": "r²SCAN+rVV10, with Löwdin's projections of the states", "program": "our DFT code", "known_error": "In our tests on 61 crystals, our DFT code and VASP agreed within 0.05 eV on a centre and 1 point on a share nine times in ten, but another choice of orbitals often changes a share by 10 to 60% of itself, and typically moves a centre by 0.1 eV, or by 0.3 for an early metal's d and 0.7 for a metal's p."}, "notes": ["Our DFT code projects the states on free atoms' orbitals, made orthogonal by Löwdin's method, and our own script averages over energy, so counts and shares are approximate.", "A shell's centre is the mean energy of the middle 80% of its filled states, over all its element's atoms, and its marks are the means around their 10% and 90% points. Its count includes its share of the bonds, so a formally empty shell has one too.", "Energies are from the Fermi level, and states are counted down to −17 eV. A shell may have gaps between its marks, so its centre is a mean and needn't be a level. Weight in a distant band can pull a mark far out, and the centre too.", "Densities of states are of both spins, and are converged to about 5%, except beside narrow peaks and in dips. Those at the Fermi level are averaged over about 0.1 eV, so beside a steep edge they take in its tail.", "The rest of the states lies in shells that aren't named, such as most elements' outer s, or in no orbital, as between the atoms. Most metals' empty p shells aren't projected on, so their neighbours' counts and shares take in part of that weight.", "The d shell of Pr is wide enough to take in part of the neighbours' states, so its weight in the filled states and at the Fermi level can be too high.", "These states are calculated without spin–orbit coupling, which would split I 5p.", "The remaining notes are on the crystal's structure and ground state.", "Pr is calculated as trivalent, with its 4f electrons held in the core, so their moment and levels are left out. Its PAW file is pslibrary's, regenerated with an added f projector that was set by agreement with VASP.", "The ground state's values with spin–orbit coupling are our DFT code's without it, plus the changes that VASP finds in r²SCAN, since our DFT code can't add it with our PAW files that hold 4f electrons in the core."], "values": {"filled_shells": {"Pr 5d": {"electrons_per_atom": 2.1, "centre_eV": null, "lower_mark_eV": null, "upper_mark_eV": -0.5}, "C 2p": {"electrons_per_atom": 3.1, "centre_eV": null, "lower_mark_eV": null, "upper_mark_eV": -1.3}, "I 5p": {"electrons_per_atom": 5.3, "centre_eV": -4.34, "lower_mark_eV": -5.5, "upper_mark_eV": -3.3}}, "states_at_the_fermi_level_per_eV_per_atom": 0.21, "mean_states_per_eV_per_atom_in_ranges_from_the_fermi_level": {"−1.5 to 0 eV": 0.19, "−0.3 to 0 eV": 0.16, "0 to 0.3 eV": 0.17, "0 to 1.5 eV": 0.4}, "shares_at_the_fermi_level_percent": {"Pr 5d": 87, "I 5p": 8, "C 2p": 1, "the rest": 4}, "states_at_the_fermi_level_per_eV_per_atom_of_its_element": {"Pr 5d": 0.52, "C 2p": 0.008, "I 5p": 0.036}}, "structure": {"cell": {"a": 9.664, "b": 11.674, "c": 13.862, "alpha": 79.68, "beta": 71.48, "gamma": 66.08}, "sites": [["Pr", "2i", 0.0376, 0.2931, 0.3099], ["Pr", "2i", 0.1192, 0.5747, 0.3625], ["Pr", "2i", 0.2435, 0.4522, 0.0794], ["Pr", "2i", 0.3309, 0.7454, 0.1022], ["Pr", "2i", 0.3661, 0.2218, 0.416], ["Pr", "2i", 0.4504, 0.6155, 0.823], ["Pr", "2i", 0.4527, 0.0774, 0.1647], ["C", "2i", 0.2545, 0.3888, 0.2765], ["C", "2i", 0.3312, 0.2749, 0.2304], ["C", "2i", 0.4618, 0.5571, 0.0228], ["I", "2i", -0.0028, 0.7238, 0.1705], ["I", "2i", 0.0653, 0.1495, 0.5227], ["I", "2i", 0.1051, 0.5782, 0.8776], ["I", "2i", 0.1409, 0.0232, 0.2244], ["I", "2i", 0.22, 0.4521, 0.5708], ["I", "2i", 0.2146, 0.8955, 0.9086], ["I", "2i", 0.3121, 0.7488, 0.6229], ["I", "2i", 0.3513, 0.1966, 0.9564], ["I", "2i", 0.4302, 0.6341, 0.3072], ["I", "2i", 0.4557, 0.0684, 0.6379]], "relaxed_in": "r²SCAN+rVV10", "starting_structure": "a calculated one from the Materials Project"}, "ground_state": {"method": "r²SCAN+rVV10", "program": "our DFT code", "energy_above_hull_meV_per_atom": 0, "magnetic_order_without_4f_moments": "none"}, "notes_on_the_results": {"notes": ["Part of Pr 5d lies far down, among the s bands, which pull its lower mark down to −9.3 eV, and can pull its centre too, which comes out at −3.45 eV, so neither is given as a value.", "Part of C 2p lies far down, among the s bands, which pull its lower mark down to −8.9 eV, and can pull its centre too, which comes out at −4.21 eV, so neither is given as a value.", "Within 1.5 eV of the Fermi level the density of states, per eV and atom and averaged over about 0.1 eV, is highest (0.82) at the upper end of that range. Within 1.5 eV of the Fermi level it is lowest (0.051) at −0.35 eV."]}, "run_times": {"this_property": ["Our DFT code, r²SCAN+rVV10 single point with density of states (40 atoms, 60 k-points, 280-point k-mesh for the density of states): 15 min on 16 vCPUs (AMD EPYC)."]}}